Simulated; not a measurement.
{"formula": "LiScW2O8", "space_group": "C2/c", "property": "refractive index and optical absorption", "method": {"name": "r²SCAN by independent particles, moved to HSE06's gap, without excitons, local fields, phonons or spin–orbit coupling", "program": "dft", "known_error": "In our tests on 54 crystals with direct gaps over 1.2 eV, it missed the refractive index measured below the gap by 3% on average, while Abbe numbers were about a quarter too high, and absorption near the edge was often only half the measured."}, "notes": ["If p, d or f levels of W form a band edge, spin–orbit coupling mixes them, which can brighten a weak or forbidden transition, though not one that parity forbids, and can shrink the spread between polarisations.", "The onsets share the error of HSE06's gap. In our tests on 35 oxides of early transition metals to which it gave over 4 eV, HSE06's gap was always wider than the measured one, mostly an edge of absorption, by 1.0 eV on average.", "Coordinates of k are in the reciprocal axes of the conventional cell.", "The remaining notes are on the crystal's structure and ground state.", "In a wide-gap oxide of Ti, V, Nb, Ta, Mo or W, the gap in r²SCAN is typically 0 to 15% below the measured edge of absorption, by our tests."], "values": {"refractive_index_at_long_wavelengths": 2.14, "electronic_permittivity": 4.6, "refractive_index_at_589_nm": 2.2, "refractive_index_at_589_nm_by_polarisation": {"along b": 2.13, "at 28° from c": 2.21, "at 28° from a": 2.26}, "birefringence_at_long_wavelengths": 0.117, "birefringence_at_589_nm": 0.128, "abbe_number": 28, "onset_of_direct_absorption_at_1_per_μm_eV": 5.06, "onset_above_band_gap_eV": 0.15, "onset_of_direct_absorption_at_10_per_μm_eV": 5.14, "direct_absorption_at_589_nm_per_μm": 0, "efficiency_of_an_ideal_solar_cell_0.5_μm_thick_by_direct_absorption_percent": 0.0}, "structure": {"cell": {"a": 9.531, "b": 11.596, "c": 4.923, "beta": 90.86}, "sites": [["Li", "4e", 0, 0.1492, 0.25], ["Sc", "4e", 0, 0.6633, 0.25], ["W", "8f", 0.2422, 0.0907, 0.7461], ["O", "8f", 0.1274, 0.3191, 0.0964], ["O", "8f", 0.1205, 0.1908, 0.6027], ["O", "8f", 0.1431, 0.4438, 0.5653], ["O", "8f", 0.1433, 0.0488, 0.0551]], "relaxed_in": "r²SCAN", "starting_structure": "a calculated one from the Materials Project"}, "ground_state": {"method": "r²SCAN", "program": "dft", "energy_above_hull_meV_per_atom": 0, "magnetic_order": "none"}, "notes_on_the_results": {"notes": ["Every transition is moved up by 1.10 eV, which makes the least direct gap 4.97 eV, as in HSE06. The band gap in HSE06 is 4.91 eV, and without phonons nothing is absorbed between the two.", "The transition across r²SCAN's least direct gap, at a point near k = (0.68, 0, 0.06), is weak: its Kane energy 2|p|²/m is 0.12 eV, as a mean over polarisations. The first transition at that point whose mean Kane energy is 1 eV or more lies 0.25 eV higher.", "Some polarisation reaches 1 per μm at 4.98 eV, and at 5.12 eV all of them do, a spread of 0.14 eV. The first polarisation lies along b and the last at 42° from a, 90° apart.", "Up to 12 eV, the mean ε₂, smoothed by 0.1 eV, has peaks of 7.5 at 6.7 eV and 4.4 at 10.5 eV."]}, "run_times": {"this_property": ["HSE06 single point with band energies (24 atoms, 24 k-points, bands at 7 k-points): 31 s on 16 vCPUs (Intel Xeon).", "r²SCAN single point with independent-particle optics (24 atoms, 64 k-points, 183 bands, k·p interpolation between the k-points): 3.1 min on 4 vCPUs (Intel Xeon).", "r²SCAN single point with independent-particle optics (24 atoms, 64 k-points, 1 k-point for the optics, 69 empty bands): 55 s on 4 vCPUs (Intel Xeon).", "Together these used 24 vCPU-minutes."]}}